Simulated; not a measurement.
{"formula": "Sc4FeAu", "space_group": "C2/c", "property": "a calculation that gave no result", "of": {"calculation": "a calculation of field gradients", "settings": {"element": "Au", "spin_orbit": false}}, "method": {"name": "a calculation of field gradients, for the crystal as relaxed in r²SCAN", "program": "dft"}, "notes": ["The remaining notes are on the crystal's structure and ground state.", "r²SCAN puts the magnetic metals Cr, Fe and Co too low in energy beside many of their compounds, so one that has been made can seem unstable, most of all where that element is among its competing phases.", "r²SCAN can give a metal moments that are too large, or that the real one lacks, and can choose the wrong order."], "structure": {"cell": {"a": 7.91, "b": 11.727, "c": 5.539, "beta": 106.05}, "sites": [["Sc", "8f", 0.1048, 0.1731, 0.0431], ["Sc", "8f", 0.2099, 0.4232, 0.3989], ["Fe", "4e", 0, 0.0012, 0.25], ["Au", "4e", 0, 0.63, 0.25]], "relaxed_in": "r²SCAN", "starting_structure": "a calculated one from the Alexandria database"}, "ground_state": {"method": "r²SCAN", "program": "dft", "energy_above_hull_meV_per_atom": 101, "magnetic_order": "antiferromagnetic"}, "notes_on_the_results": {"notes": ["The electrons settled in another state when they were calculated again."]}, "run_times": {"this_calculation": ["r²SCAN single point with electric field gradients, 3 runs (24 atoms, 384 k-points, spin-polarised, 800 eV cutoff): 9.2 to 16 min each on 32 vCPUs (AMD EPYC), summing to 36 min."]}}